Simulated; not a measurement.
{"formula": "NbMoZn4", "space_group": "F-43m", "property": "electric field gradients and quadrupole couplings", "method": {"name": "r²SCAN", "program": "dft", "known_error": "In our tests on 74 crystals, 83 quadrupole couplings of various elements lay typically 10% from the measured ones, and within 25% four times in five, though small ones can be far off."}, "notes": ["The gradients are for atoms at rest. Vzz is the tensor's principal value of largest size. A coupling is the size of eQVzz/h, for the isotope's tabulated quadrupole moment Q (Stone, IAEA, INDC(NDS)-0833, 2021)."], "structure": {"cell": {"a": 6.98}, "sites": [["Nb", "4a", 0, 0, 0], ["Mo", "4c", 0.25, 0.25, 0.25], ["Zn", "16e", 0.6246, 0.6246, 0.6246]], "relaxed_in": "r²SCAN", "starting_structure": "a calculated one from the Alexandria database"}, "values": {"sites": {"Nb": {"Vzz_1e21_V_per_m2": 0.0}, "Mo": {"Vzz_1e21_V_per_m2": 0.0}, "Zn": {"Vzz_1e21_V_per_m2": 2.83, "asymmetry": 0.0, "Vzz_axis": "along ⟨111⟩", "isotope": "67Zn", "quadrupole_coupling_size_MHz": 8.36, "highest_NQR_line_MHz": 2.51}}}, "ground_state": {"method": "r²SCAN", "program": "dft", "energy_above_hull_meV_per_atom": 0, "magnetic_order": "none"}, "notes_on_the_results": {"notes": ["Among the atoms of Zn, Vzz lies along 4 different directions."]}, "run_times": {"this_property": ["r²SCAN single point with electric field gradients, 2 runs (6 atoms): 10 s (13×13×13 k-mesh) and 23 s (17×17×17 k-mesh) on 4 vCPUs (AMD EPYC)."]}}